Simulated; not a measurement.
{"material": "amorphous Al₅₁Y₂₈Si₂₁ oxide", "nominal_atomic_percent": {"Al": 19.58, "O": 61.61, "Si": 8.06, "Y": 10.75}, "how_its_cells_were_made": "The learned potential PET-MAD-S 1.6 cooled 6 melts of about 99 atoms (starting temperature 3800 to 4300 K) at 83 to 96 K/ps, with its pressure corrected to DFT's, to 45% of their starting temperature, and then to 300 K in a few ps. VASP, in r²SCAN+rVV10 without spin, then relaxed each glass's atoms and volume at 0 K. Springs kept the hot anions from pairing. So fast a quench leaves more disorder than a real glass has, and the composition may really crystallise or unmix.", "cell": "Number 2 of 6. One cell's values scatter about the glass's.", "atoms_in_the_cell": {"Al": 20, "O": 61, "Si": 8, "Y": 10}, "structure": {"method": "A learned potential's quench, last relaxed in r²SCAN+rVV10 by our DFT code.", "cubic_cell_side_angstrom": 10.712, "positions_angstrom": {"Al": [[3.3, 7.59, 9.89], [1.27, 9.1, 0.3], [5.89, 2.74, 8.17], [6.05, 2.86, 3.17], [5.09, 10.63, 2.98], [0.14, 6.44, 9.82], [2.33, 5.21, 5.12], [8.65, 3.56, 2.58], [8.86, 2.29, 6.89], [0.1, 4.43, 7.02], [10.11, 8.2, 2.13], [7.04, 3.42, 0.33], [4.19, 2.95, 0.52], [0.06, 5.67, 3.78], [7.78, 6.48, 2.99], [7.23, 9.26, 1.62], [3.61, 6.41, 7.11], [5.27, 5.18, 9.24], [5.69, 6.41, 1.05], [9.29, 8.73, 9.95]], "O": [[5.43, 10.14, 1.3], [7.19, 1.82, 7.19], [2.29, 7.48, 6.82], [9.99, 7.58, 0.51], [3.65, 1.32, 0.82], [5.05, 1.51, 3.69], [5.47, 4.08, 4.37], [4.83, 5.82, 2.47], [0.7, 4.99, 0.03], [1.16, 2.17, 9.71], [1.35, 6.96, 4.46], [1.41, 5.6, 2.47], [7.81, 9.57, 10.64], [8.68, 3.02, 0.89], [6.58, 9.83, 3.46], [6.26, 9.41, 7.63], [4.21, 9.98, 5.76], [8.85, 9.37, 2.43], [4.1, 8.57, 8.69], [9.51, 6.87, 3.26], [0.54, 4.96, 5.43], [9.68, 1.79, 5.42], [3.13, 4.77, 6.67], [0.99, 2.97, 1.79], [7.67, 2.3, 3.35], [1.56, 7.62, 10.01], [6.16, 4.5, 7.88], [10.61, 10.06, 10.51], [9.36, 7.04, 9.04], [8.37, 9.74, 5.7], [1.15, 8.59, 2.02], [6.23, 6.96, 9.1], [2.49, 1.05, 4.74], [3.82, 6.27, 4.65], [4.49, 1.96, 7.36], [1.64, 9.39, 5.07], [2.98, 9.63, 0.07], [6.87, 2.36, 9.67], [9.74, 1.49, 8.27], [10.0, 4.14, 3.43], [1.6, 0.37, 7.81], [5.05, 0.21, 9.56], [5.7, 3.0, 1.45], [2.52, 3.74, 4.22], [6.51, 6.65, 4.3], [2.99, 4.22, 0.73], [3.63, 9.64, 3.33], [10.3, 1.03, 2.74], [7.97, 7.48, 6.59], [6.96, 7.47, 1.72], [9.1, 4.06, 7.14], [0.65, 5.46, 8.31], [10.47, 8.15, 6.34], [5.15, 7.22, 6.78], [4.48, 3.51, 9.55], [1.05, 2.94, 7.3], [9.01, 9.44, 8.26], [7.49, 4.86, 2.49], [3.69, 6.03, 8.92], [6.31, 5.09, 10.71], [4.19, 7.26, 0.63]], "Si": [[0.67, 1.6, 8.24], [1.49, 4.42, 1.33], [9.02, 8.73, 6.8], [5.22, 5.65, 4.02], [2.97, 10.23, 4.73], [1.23, 7.99, 5.75], [5.54, 8.07, 8.15], [4.26, 10.67, 0.23]], "Y": [[3.94, 2.63, 5.37], [0.68, 2.4, 4.05], [3.69, 10.68, 7.82], [2.91, 7.36, 2.64], [8.67, 0.4, 3.98], [6.35, 8.72, 5.43], [10.45, 1.54, 0.65], [2.23, 4.08, 9.05], [7.97, 5.82, 7.92], [7.36, 0.24, 8.88]]}}, "density": {"method": "The volume that VASP's r²SCAN+rVV10 gave after the learned potential's quench.", "known_error": "It was 4% from the measured density (root mean square) in 45 oxide glasses and dense films.", "g_per_cm3": 3.55}, "thermal_conductivity": {"method": "Calculated by the harmonic theory of Allen and Feldman, in r²SCAN+rVV10 without spin, by our plane-wave PAW DFT code. That relaxed the cell's atoms again at its volume, to 0.003 eV/Å, and found its force constants by perturbation theory, at 500 eV and Γ. They were interpolated to 4×4×4 wavevectors, with the long-ranged forces of the Born charges. A mode's diffusivity sums its couplings to the others by the heat flux, and we gave that sum's delta function a Gaussian's standard deviation of 1.4 meV, which is four spacings of the lower half of the modes. The modes have Bose–Einstein statistics, and the structure is frozen at every temperature. Anharmonicity, the long free paths of sound waves, any electrons' heat and a film's interfaces are left out.", "known_error": "It usually reads low, and it failed its check on films. For about 55 bulk oxide glasses at room temperature, it gave a median 0.8 of the measured value, and 0.65 to 1.1 for eight in ten. About a quarter of those were measured as diffusivities, which we multiplied by our own heat capacities. For 19 oxide and nitride films the median was 0.8 too, but that range was 0.5 to 1.6, and it predicted the changes between one laboratory's films no better than assuming none. In–Zn and In–Ga–Zn oxides read 0.45 to 0.75, and no oxide of Hf or Zr could be checked. Other temperatures are nearly unchecked, and the cold values can be much lower still, as Si₃N₄'s was at 100 K.", "at_300_k_w_per_m_k": 0.961, "along_x_y_and_z_at_300_k_w_per_m_k": [1.05, 0.93, 0.899], "by_temperature_w_per_m_k": {"100 K": 0.443, "150 K": 0.638, "200 K": 0.781, "250 K": 0.885, "300 K": 0.961, "400 K": 1.06, "500 K": 1.12, "600 K": 1.15}}, "dielectric_response": {"method": "Perturbation theory in r²SCAN+rVV10 by our DFT code, on a shifted 2×2×2 mesh, with the ions' part from the harmonic modes at Γ. One soft mode can dominate that part in a cell.", "known_error": "These weren't themselves checked against measurements. In 356 oxide cells both constants were a median 2% above those of a method in VASP, whose static constant erred by about 25% against measured oxides. That one was 1.6 to 1.8 times too high for five of nine films with much La or Zr, and only 0.4 to 0.6 of the four highest measured constants, those of Nb₂O₅, SrTa₂O₆, LaLuO₃ and a bismuth borate.", "electronic_dielectric_constant": 2.94, "static_dielectric_constant": 8.8, "mean_born_charges_e": {"Al": 2.75, "O": -1.91, "Si": 3.21, "Y": 3.61}}, "run_times": ["r²SCAN+rVV10 relaxation, perturbation theory with a field and Allen–Feldman sums in our DFT code (99 atoms): 453 s on 16 vCPUs (AMD EPYC)."]}